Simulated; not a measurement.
{"formula": "Ca2YbCu2O4Br2", "space_group": "I4/mmm", "property": "band gap", "method": {"name": "HSE06, without phonons or spin–orbit coupling", "program": "dft", "known_error": "In our tests HSE06 left no gap in two magnets that are measured to have one of about 1 eV or more."}, "notes": ["The calculation keeps the crystal's symmetry, so it could miss a gap that needs orbitals or charges to order, or atoms to pair.", "The remaining notes are on the crystal's structure and ground state.", "r²SCAN+rVV10 can give a metal moments that are too large, or that the real one lacks, and can choose the wrong order."], "caution": "Some of these results are doubtful; see the notes after them.", "values": {"band_gap_eV": 0.0, "sizes_of_the_largest_moments_within_atomic_spheres_μB": {"Yb": 0.89, "Cu": 0.39}}, "structure": {"cell": {"a": 3.864, "c": 23.085}, "sites": [["Ca", "4e", 0, 0, 0.1336], ["Yb", "2a", 0, 0, 0], ["Cu", "4e", 0, 0, 0.4373], ["O", "8g", 0, 0.5, 0.0653], ["Br", "4e", 0, 0, 0.3071]], "relaxed_in": "r²SCAN+rVV10", "starting_structure": "a calculated one from the Open Quantum Materials Database"}, "ground_state": {"method": "r²SCAN+rVV10", "program": "dft", "energy_above_hull_meV_per_atom": 64, "band_gap_eV": 0.0, "band_gap_with_spin_orbit_eV": 0.0, "magnetic_order": "antiferromagnetic"}, "notes_on_the_results": {"notes": ["HSE06's run for the gap ends with other moments than the ground state's: the net moment per formula unit goes from 0.00 to 0.49 μB.", "The remaining notes are on the crystal's structure and ground state.", "r²SCAN binds trivalent Yb too weakly, by about 0.6 eV for each Yb atom beyond its usual error, and divalent YbCl₂ by 0.4, in our tests against measurement. It also puts Yb's filled 4f levels too high, which narrows the gap of a compound of divalent Yb or closes it. r²SCAN binds monovalent Cu in oxides too weakly against divalent Cu and the metal, by about 0.1 eV for each Cu atom in our test against measurement. So it makes Cu₂O unstable against CuO and Cu, though the real one is stable. r²SCAN binds monovalent Cu in halides too weakly against divalent Cu and the metal, by 0.3 to 0.5 eV for each Cu atom in our tests against measurement. So it makes the real CuCl, CuBr and CuI unstable, and halides with less Cu too stable.", "With an open 4f shell on Yb, the crystal may really have a gap: in our tests r²SCAN left none in NaYbS₂, to which HSE06 gave 2.2 eV."]}, "run_times": {"this_property": ["HSE06 single point with band energies (22 atoms, 60 k-points, bands at 6 k-points, spin-polarised): 67 min on 32 vCPUs (Intel Xeon).", "PBEsol+U single point (22 atoms, 9 k-points, spin-polarised): 39 s on 4 vCPUs (Intel Xeon).", "HSE06 single point (22 atoms, 60 k-points, spin-polarised): 3.2 h on 16 vCPUs (Intel Xeon).", "Together these used 88 vCPU-hours."]}}